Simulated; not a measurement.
{"formula": "CsPuO4", "space_group": "P2_1/c", "property": "relaxed structure and formation energy", "method": {"name": "r²SCAN+U (U = 1 eV on Pu)", "program": "dft", "known_error": "On 18 oxides and halides of Np and Pu in our tests, each left out of the fit of its elements' energies, it missed measured formation enthalpies by 0.04 eV per atom on average, but, partly against estimated enthalpies, it put some halides 0.05 to 0.27 too low."}, "notes": ["A learned potential took the relaxation's first steps, and DFT finished it. No distortion of lower symmetry was looked for, except any that an order of spins or orbitals brings, so the crystal may be unstable against one.", "The values with spin–orbit coupling rest on a further run, with no atom moved and the spins started along c. All the others leave it out.", "The hull is built from a list of measured and predicted phases of these elements, in the same method. Most of those were relaxed by a learned potential and then loosely by DFT, which in a few left the potential's cell as it was.", "The energies of the metals with a U, and of O₂, F₂ and Cl₂, each have a shift that is fitted to measured formation enthalpies.", "The density takes Pu's mass number as 244.", "A label such as Pu1 counts that element's sites, in the structure's order.", "The formation energy is relative to bcc Cs, Pu's fitted energy and O₂'s fitted energy.", "The moments on plutonium are the spins alone, without the orbital moment, which opposes the spin and is usually as large or larger. The real moments on plutonium, and their order, may be quite different, or they may vanish.", "Plutonium has no stable isotope, so this crystal is radioactive.", "The formation energy isn't corrected for spin–orbit coupling.", "In our tests on NpO₂ and PuO₂, the gap in r²SCAN+U was 0.9 to 1.4 eV too narrow (against the measured gaps in McCleskey et al., J. Appl. Phys. 113, 013515, 2013).", "With spin–orbit coupling a gap in r²SCAN+U is usually too narrow, so it needn't be nearer the real one than the gap without.", "r²SCAN+U can choose the wrong magnetic order, or give one to a crystal that really has none."], "caution": "Some of these results are doubtful; see the notes after them.", "structure": {"cell": {"a": 6.434, "b": 8.265, "c": 8.331, "beta": 91.29}, "sites": [["Cs", "4e", 0.4789, 0.2171, 0.2459], ["Pu", "2a", 0, 0, 0], ["Pu", "2c", 0, 0, 0.5], ["O", "4e", 0.0718, 0.5136, 0.2262], ["O", "4e", 0.0882, 0.2241, 0.0033], ["O", "4e", 0.2663, 0.5596, 0.5408], ["O", "4e", 0.2677, 0.5436, 0.9546]], "relaxed_in": "r²SCAN+U (U = 1 eV on Pu)", "before_relaxation": {"source": "a guess, made by putting other elements into another crystal's structure, and relaxing or resizing it with learned potentials", "space_group": "P2_1/c", "cell": {"a": 6.552, "b": 8.226, "c": 8.278, "beta": 90.97}, "sites": [["Cs", "4e", 0.4767, 0.2221, 0.2429], ["Pu", "2a", 0, 0, 0], ["Pu", "2c", 0, 0, 0.5], ["O", "4e", 0.077, 0.514, 0.2269], ["O", "4e", 0.087, 0.2257, 0.0051], ["O", "4e", 0.2634, 0.5607, 0.5447], ["O", "4e", 0.2647, 0.5431, 0.9486]]}}, "values": {"formation_energy_eV_per_atom": -2.352, "energy_above_hull_meV_per_atom": 0, "band_gap_eV": 1.94, "gap_is_direct": false, "least_direct_gap_eV": 1.96, "density_g_per_cm3": 6.61, "volume_Å3_per_atom": 18.45, "magnetic_order": "ferrimagnetic", "kind_of_order_is_decided_in_this_method": true, "net_moment_μB_per_formula_unit": 0.0, "band_gap_with_spin_orbit_eV": 1.06, "dimensions_of_bonding": 3, "is_polar": false, "nearest_neighbours_Å": {"Pu–O": 1.81, "Cs–O": 3.02}, "neighbours": {"Cs": "10 O at 3.02 to 3.59 Å [2 more O at 3.86 to 3.93 Å]", "Pu1 and Pu2": "6 O (4 at 1.81 to 1.94 and 2 at 2.34 to 2.35 Å) [PuO₆ octahedron, uneven bonds]", "O1 and O2": "2 Pu (1 at 1.93 to 1.94 and 1 at 2.34 to 2.35 Å) (149 to 154° apart) and 2 Cs at 3.19 to 3.59 Å", "O3 and O4": "1 Pu at 1.81 Å and 3 Cs at 3.02 to 3.28 Å"}, "lowest_mixture_of_other_formulas": [{"formula": "Cs2Pu2O7", "space_group": "C2/m", "share_of_atoms": 0.917, "formation_energy_eV_per_atom": -2.561, "structure_is_by_analogy": true}, {"formula": "O2", "share_of_atoms": 0.083}], "energy_above_that_mixture_meV_per_atom": -4}, "notes_on_the_results": {"notes": ["Through its 6 O, each Pu shares corners with 4 Pu (Pu–O–Pu 149 to 154°). That count leaves out Cs.", "Another structure of this formula, one from Alexandria in space group P4/mmm, lies 30 meV per atom above the crystal.", "The relaxed crystal is itself among the listed phases, one built by analogy with a form of BaNpO₄.", "Its opposed Pu moments are equal, as in an antiferromagnet, and it counts as ferrimagnetic only because no symmetry relates their sites.", "Occupations of the f shells' natural orbitals, out of 1 for each spin, with U = 1 eV on Pu: Pu1, majority 0.99, 0.64, 0.53, 0.30, 0.26, 0.25, 0.18 and minority 0.58, 0.39, 0.26, 0.22, 0.19, 0.18, 0.00; Pu2, majority 0.99, 0.64, 0.53, 0.30, 0.26, 0.25, 0.19 and minority 0.58, 0.39, 0.26, 0.22, 0.19, 0.18, 0.00. These 5f orbitals are found without spin–orbit coupling, which would mix them, so the real states are combinations of them.", "The electrons with a U may settle in several states, and this is the lowest that a search found in this cell.", "The band gap runs from the top of the valence bands at a point near k = (0, 0.25, 0) in the spin of the positive moments to the bottom of the conduction bands at the zone-boundary point k = (0.5, 0, 0) in the other. The least direct gap within one spin lies at Γ. Here k is in the reciprocal axes of the conventional cell."]}, "run_times": {"relaxation_and_ground_state": ["The learned potential PET-OMat, first guess at the structure, which DFT may not use (24 atoms): 11 s on 4 vCPUs (AMD EPYC).", "r²SCAN+U single point, 25 runs (spin-polarised): from 18 s (24 atoms, 16 k-points, light settings) to 3.7 min (48 atoms, 56 k-points) on 16 vCPUs, summing to 21 min.", "r²SCAN+U single point, 7 runs (24 atoms, 16 k-points, light settings): from 33 s to 66 s (both of those: spin-polarised) on 4 vCPUs, summing to 6.1 min.", "r²SCAN+U search for the lowest filling of the orbitals, 2 runs (24 atoms, 8 k-points, spin-polarised, light settings): 49 s to 2.0 min each on 4 vCPUs (Intel Xeon).", "r²SCAN+U relaxation (24 atoms, 24 k-points, spin-polarised, 10 steps): 2.4 min on 16 vCPUs (AMD EPYC).", "r²SCAN+U single point with band energies, 3 runs (24 atoms, spin-polarised): from 30 s (16 k-points, bands at 18 k-points) to 2.9 min (112 k-points, bands at 29 k-points) on 16 vCPUs, summing to 4.8 min.", "r²SCAN+U+SOC single point with band energies, 2 runs (24 atoms, 16 k-points): 8.1 min (bands at 18 k-points) and 22 min (with a search for the band edges over many further k-points) on 16 vCPUs.", "Together these used 16 vCPU-hours."]}}